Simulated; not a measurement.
{"formula": "C22H8F8I4", "space_group": "P-1", "property": "refractive index and optical absorption", "method": {"name": "r²SCAN+rVV10 by independent particles, moved to HSE06's gap, without excitons, local fields, phonons or spin–orbit coupling", "program": "dft", "known_error": "In our tests on three crystals of molecules or rare-gas atoms the refractive index was 6 to 9% too high, partly because their relaxed cells are denser than the measured ones."}, "notes": ["Local fields, which are strong in a molecule or a molecular ion, would lower the index most along its bonds, and can halve the birefringence. If p, d or f levels of I form a band edge, spin–orbit coupling mixes them, which can brighten a weak or forbidden transition, though not one that parity forbids, and can shrink the spread between polarisations.", "The onsets rest on HSE06's gap, which is too narrow in such crystals, and leave out excitons, which lower a real edge and so take back much of that error, or reverse it. In our two tests, that gap lay 0.3 and 0.4 eV above the measured edge of absorption.", "Coordinates of k are in the reciprocal axes of the conventional cell.", "The remaining notes are on the crystal's structure and ground state.", "In a crystal of molecules, the gap in r²SCAN+rVV10 was typically 35 to 45% narrower than by G₀W₀ in our tests."], "values": {"refractive_index_at_long_wavelengths": 1.86, "electronic_permittivity": 3.47, "refractive_index_at_589_nm": 1.93, "refractive_index_at_589_nm_by_polarisation": {"at 50° from b": 1.79, "at 28° from c": 1.9, "at 45° from b": 2.08}, "birefringence_at_long_wavelengths": 0.26, "birefringence_at_589_nm": 0.293, "abbe_number": 17, "onset_of_direct_absorption_at_1_per_μm_eV": 3.88, "onset_above_band_gap_eV": 0.08, "onset_of_direct_absorption_at_10_per_μm_eV": 4.11, "direct_absorption_at_589_nm_per_μm": 0, "efficiency_of_an_ideal_solar_cell_0.5_μm_thick_by_direct_absorption_percent": 0.1}, "structure": {"cell": {"a": 5.978, "b": 9.474, "c": 10.872, "alpha": 71.57, "beta": 86.59, "gamma": 82.04}, "sites": [["C", "2i", 0.0282, 0.2752, 0.4206], ["C", "2i", 0.1044, 0.4942, 0.5312], ["C", "2i", 0.1373, 0.6061, 0.5865], ["C", "2i", 0.2339, 0.2636, 0.4827], ["C", "2i", 0.2712, 0.3713, 0.5362], ["C", "2i", 0.3169, 0.1388, 0.0366], ["C", "2i", 0.3165, 0.7608, 0.8917], ["C", "2i", 0.384, 0.082, 0.165], ["C", "2i", 0.3839, 0.7036, 0.0198], ["C", "2i", 0.4304, 0.2446, 0.9459], ["C", "2i", 0.4313, 0.8652, 0.8005], ["H", "2i", -0.0005, 0.8102, 0.6215], ["H", "2i", 0.2952, 0.5968, 0.6347], ["H", "2i", 0.3622, 0.1693, 0.4877], ["H", "2i", 0.4289, 0.3634, 0.5838], ["I", "2i", 0.2114, 0.9248, 0.3009], ["I", "2i", 0.2159, 0.5444, 0.1556], ["F", "2i", 0.1415, 0.0923, -0.0024], ["F", "2i", 0.1408, 0.7136, 0.8528], ["F", "2i", 0.3564, 0.2957, 0.8246], ["F", "2i", 0.3623, 0.9123, 0.6779]], "relaxed_in": "r²SCAN+rVV10", "starting_structure": "a measured one from the Crystallography Open Database"}, "ground_state": {"method": "r²SCAN+rVV10", "program": "dft", "energy_above_hull_meV_per_atom": 352, "magnetic_order": "none"}, "notes_on_the_results": {"notes": ["Every transition is moved up by 0.70 eV, which makes the least direct gap 3.88 eV, as in HSE06. The band gap in HSE06 is 3.80 eV, and without phonons nothing is absorbed between the two.", "The transition across r²SCAN+rVV10's least direct gap, at the zone-boundary point k = (0.5, 0.5, 0), is weak: its Kane energy 2|p|²/m is 0.28 eV, as a mean over polarisations. The first transition at that point whose mean Kane energy is 1 eV or more lies 0.87 eV higher.", "Some polarisation reaches 1 per μm at 3.88 eV, and at 4.06 eV all of them do, a spread of 0.18 eV. The first polarisation lies at 33° from c and the last at 6° from b, 86° apart.", "Up to 11 eV, the mean ε₂, smoothed by 0.1 eV, has 5 peaks, of which the lowest in energy and the most prominent are 6.4 at 4.9 eV, 2.9 at 5.9 eV, 2.5 at 7.7 eV and 3.8 at 9.0 eV.", "The remaining notes are on the crystal's structure and ground state.", "Its volume ends 8% smaller than in the measured structure from which it began. The calculation leaves out thermal and zero-point expansion."]}, "run_times": {"this_property": ["HSE06 single point with band energies (42 atoms, 12 k-points, bands at 4 k-points): 34 s on 32 vCPUs (Intel Xeon).", "r²SCAN+rVV10 single point with independent-particle optics (42 atoms, 36 k-points, 18-point k-mesh for the optics, 234 bands, k·p interpolation between the k-points): 57 s on 16 vCPUs (Intel Xeon).", "r²SCAN+rVV10 single point with independent-particle optics (42 atoms, 36 k-points, 1 k-point for the optics, 66 empty bands): 45 s on 16 vCPUs (Intel Xeon).", "Together these used 45 vCPU-minutes."]}}